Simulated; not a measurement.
{"formula": "La2Pd6GeB", "space_group": "R-3m", "property": "orbital make-up of the electronic states", "method": {"name": "r²SCAN, with Löwdin's projections of the states", "program": "our DFT code", "known_error": "In our tests on 61 crystals, our DFT code and VASP agreed within 0.05 eV on a centre and 1 point on a share nine times in ten, but another choice of orbitals often changes a share by 10 to 60% of itself, and typically moves a centre by 0.1 eV, or by 0.3 for an early metal's d and 0.7 for a metal's p."}, "notes": ["Our DFT code projects the states on free atoms' orbitals, made orthogonal by Löwdin's method, and our own script averages over energy, so counts and shares are approximate.", "A shell's centre is the mean energy of the middle 80% of its filled states, over all its element's atoms, and its marks are the means around their 10% and 90% points. Its count includes its share of the bonds, so a formally empty shell has one too.", "Energies are from the Fermi level, and states are counted down to −12 eV, or −17 for La 5d, Ge 4s, Ge 4p and B 2p. A shell may have gaps between its marks, so its centre is a mean and needn't be a level. Weight in a distant band can pull a mark far out, and the centre too.", "Densities of states are of both spins, and are converged to about 5%, except beside narrow peaks and in dips. Those at the Fermi level are averaged over about 0.1 eV, so beside a steep edge they take in its tail.", "The rest of the states lies in shells that aren't named, such as most elements' outer s, or in no orbital, as between the atoms. Most metals' empty p shells aren't projected on, so their neighbours' counts and shares take in part of that weight.", "The d shell of La is wide enough to take in part of the neighbours' states, so its weight in the filled states and at the Fermi level can be too high.", "The f shell of La is empty in the free atom, so its count is mixed in from other states, and its weight in the filled states and at the Fermi level depends much on the projection."], "values": {"filled_shells": {"La 5d": {"electrons_per_atom": 1.9, "centre_eV": -2.83, "lower_mark_eV": -5.4, "upper_mark_eV": -0.4}, "La 4f": {"electrons_per_atom": 0.2, "centre_eV": -2.52, "lower_mark_eV": -4.4, "upper_mark_eV": -0.4}, "Pd 4d": {"electrons_per_atom": 9.2, "centre_eV": -3.42, "lower_mark_eV": -5.2, "upper_mark_eV": -2.1}, "Ge 4s": {"electrons_per_atom": 1.4, "centre_eV": -9.2, "lower_mark_eV": -10.1, "upper_mark_eV": -4.4}, "Ge 4p": {"electrons_per_atom": 3.0, "centre_eV": -3.02, "lower_mark_eV": -5.5, "upper_mark_eV": -0.3}, "B 2p": {"electrons_per_atom": 2.5, "centre_eV": -4.45, "lower_mark_eV": -6.3, "upper_mark_eV": -0.7}}, "states_at_the_fermi_level_per_eV_per_atom": 0.68, "mean_states_per_eV_per_atom_in_ranges_from_the_fermi_level": {"−1.5 to 0 eV": 0.37, "−0.3 to 0 eV": 0.49, "0 to 0.3 eV": 0.46, "0 to 1.5 eV": 0.42}, "shares_at_the_fermi_level_percent": {"Pd 4d": 35, "La 5d": 23, "Ge 4p": 20, "B 2p": 6, "La 4f": 3, "the rest": 13}, "states_at_the_fermi_level_per_eV_per_atom_of_its_element": {"La 5d": 0.78, "La 4f": 0.088, "Pd 4d": 0.39, "Ge 4s": 0.02, "Ge 4p": 1.38, "B 2p": 0.41}}, "structure": {"cell": {"a": 5.774, "c": 19.153}, "sites": [["La", "6c", 0, 0, 0.2742], ["Pd", "18h", 0.1631, 0.8369, 0.1037], ["Ge", "3a", 0, 0, 0], ["B", "3b", 0, 0, 0.5]], "relaxed_in": "r²SCAN", "starting_structure": "a calculated one from the Alexandria database"}, "ground_state": {"method": "r²SCAN", "program": "our DFT code", "energy_above_hull_meV_per_atom": 51, "magnetic_order": "none"}, "notes_on_the_results": {"notes": ["Within 1.5 eV of the Fermi level the density of states, per eV and atom and averaged over about 0.1 eV, is highest (0.68) at the Fermi level. It stays above half of that from −0.28 to +0.23 eV. Within 1.5 eV of the Fermi level it is lowest (0.24) at +0.85 eV."]}, "run_times": {"this_property": ["Our DFT code, r²SCAN single point with density of states (10 atoms, 8×8×8 k-mesh, 14×14×14 k-mesh for the density of states): 30 s on 16 vCPUs (AMD EPYC)."]}}